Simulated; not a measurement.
{"formula": "Sr2InTaO6", "space_group": "C2/m", "property": "large polarons", "method": {"name": "r²SCAN, by Fröhlich's model and Feynman's solution of it, from the band masses, the Born charges and the vibrations at Γ", "program": "dft", "known_error": "In our tests on six simple semiconductors and halides, the electrons' coupling lay within 20% of the value that follows from measurements in five (listed by Devreese, arXiv:cond-mat/0004497) and was half of it in CuCl (whose measured phonon we took from memory), and holes, edges of d or f bands and compounds of Pb, Bi or Po weren't tested."}, "notes": ["Spin–orbit coupling is left out. Where the edge is made of the p, d or f levels of In or Ta, it can change a mass severalfold, and the other values change with the mass.", "Masses are in electron masses, at the polar phonons' energy from each band edge, and α is the Fröhlich coupling. The model leaves out short-range forces, which can trap a carrier whatever its α.", "Here k is in the reciprocal vectors of the cell that is given.", "The remaining notes are on the crystal's structure and ground state.", "In a wide-gap oxide of Ti, V, Nb, Ta, Mo or W, the gap in r²SCAN is typically 0 to 15% below the measured edge of absorption, by our tests."], "values": {"electron_frohlich_coupling": 2.38, "electron_polaron_binding_meV": 161, "electron_polaron_mass_m_e": 1.0, "hole_frohlich_coupling": null, "hole_polaron_binding_meV": null, "hole_polaron_mass_m_e": null, "mean_longitudinal_polar_phonon_meV": 66}, "structure": {"cell": {"a": 9.923, "b": 5.746, "c": 5.785, "beta": 125.39}, "sites": [["Sr", "4i", 0.2495, 0, 0.7412], ["In", "2a", 0, 0, 0], ["Ta", "2d", 0, 0.5, 0.5], ["O", "4i", 0.261, 0, 0.1848], ["O", "8j", 0.0415, 0.2585, 0.3029]], "relaxed_in": "r²SCAN", "starting_structure": "a calculated one from the Materials Project"}, "ground_state": {"method": "r²SCAN", "program": "dft", "energy_above_hull_meV_per_atom": 0, "magnetic_order": "none"}, "notes_on_the_results": {"notes": ["ε∞ is 4.11 and ε₀ is 24.5, and 1/ε∞ − 1/ε₀, as a mean over directions, is 0.201. The longitudinal polar modes that screen most lie between 49 and 92 meV.", "Electrons, at the zone-boundary point k = (1, 0, 0): the conductivity mass is 0.64, and α uses ⟨√m⟩² = 0.64. Summed over the polar modes, α is 2.38, and with a mean phonon of 66 meV the length √(ħ/2mω) is 9.5 Å. The polaron is bound by 161 meV, and its mass is 1.0.", "Holes, at the zone-boundary point k = (1, 0, 0): the conductivity mass is 2.2, and α uses ⟨√m⟩² = 2.7. Summed over the polar modes, α is 4.86, and with a mean phonon of 66 meV the length √(ħ/2mω) is 4.6 Å. The polaron is bound by 344 meV, and its mass is 16. With the band's anisotropy, the coupling is taken to add to the polaron's mass as α = 6.08 would in a round band. By direction and band, the masses run from about 1.5 to 17 or more, so one mass stands for them only roughly. The polaron's mass is unsure, since at so strong a coupling it rises steeply with any error in α, and the carrier may trap itself. None of these numbers for the holes counts as a value, since in r²SCAN another valley at a point near k = (0.24, 0.24, −0.33), or a flat stretch of the band, lies within 0.05 eV of their edge, and the model leaves that out."]}, "run_times": {"this_property": ["r²SCAN DFPT Γ-point phonons, permittivity and Born charges with their ground state (10 atoms, 4×4×4 k-mesh, 4×4×4 k-mesh for the density and further k-points of its own for the field's response): 16 s on 16 vCPUs (AMD EPYC).", "r²SCAN single point with band energies, 4 runs (10 atoms, 4×4×4 k-mesh): from 8 s (bands at 27 k-points) to 14 s (bands at 105 k-points) on 4 vCPUs (AMD EPYC), summing to 42 s.", "Together these used 7.1 vCPU-minutes."]}}